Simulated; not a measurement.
{"formula": "MgAuIn", "space_group": "P-62m", "property": "optical response and colour of a metal", "method": {"name": "r²SCAN", "program": "dft", "known_error": "In our tests on 21 metals, its reflectance near 633 nm missed the measured one by 4 percentage points in the median, but by 19 to 28 in copper, TiN and AuAl₂, and in an earlier test by 38 in VN."}, "notes": ["The spectrum is that of independent particles, without local fields or spin–orbit coupling. The free electrons' damping isn't calculated, but taken as 0.1 eV. The transitions between bands are smeared by 0.1 eV, and their lifetimes, which would smooth peaks and dips, are left out.", "A reflectance is a flat surface's at normal incidence, and the colour is that of its mirror reflection in daylight. They and ε are means over polarisations. The film is free-standing and has that mean ε, and the sunlight is AM1.5G. The sphere is far smaller than the wavelength, and a value for a range is a mean over photon energy.", "r²SCAN puts the filled d bands of Au too high, so any transitions from them begin too low, in a true metal by some tenths of an eV.", "The lowest plasmon is taken as the first energy at which ε₁ rises through zero with an ε₂ under 2, or under 5 if that zero is sharp. The strongest peak of energy loss can lie far higher. Over 8 eV ε₁ often grazes zero, so the plasmon can be many eV wide, and another zero could have counted. Its energy hasn't been tested against measurement."], "values": {"unscreened_plasma_energy_of_free_electrons_eV": 6.55, "least_unscreened_plasma_energy_over_polarisations_eV": 6.4, "polarisation_of_plasmon_and_onset": "none, as they are those of the mean ε", "lowest_plasmon_eV": 10.25, "interband_onset_eV": null, "reflectance_percent": {"450 nm": 76, "550 nm": 74, "633 nm": 76, "650 nm": 77}, "permittivity_at_633_nm": {"ε1": -20, "ε2": 16}, "interband_ε2": {"0.5 eV": 129, "0.75 eV": 81, "1 eV": 50, "1.25 eV": 42, "1.5 eV": 29, "2 eV": 16, "3 eV": 8.5, "5 eV": 2.8}, "plasmonic_quality_−ε1/ε2_at_633_nm": 1.2, "colour_CIELAB": {"L*": 89, "a*": 0, "b*": -1, "C*": 1}, "sunlight_absorbed_by_an_opaque_piece_percent": 20, "daylight_through_a_10_nm_film_percent": 20, "width_of_hyperbolic_range_eV": 0.0, "absorption_of_a_small_sphere_in_water_um2_per_um3": {"400 to 700 nm": 10, "700 to 1350 nm": 2.2}, "mean_interband_ε2_from_800_to_2500_nm": 61}, "structure": {"cell": {"a": 7.533, "c": 3.739}, "sites": [["Mg", "3f", 0.2698, 0, 0], ["Au", "1b", 0, 0, 0.5], ["Au", "2c", "1/3", "2/3", 0], ["In", "3g", 0.6123, 0, 0.5]], "relaxed_in": "r²SCAN", "starting_structure": "a calculated one from the Alexandria database"}, "ground_state": {"method": "r²SCAN", "program": "dft", "energy_above_hull_meV_per_atom": 69, "magnetic_order": "none"}, "notes_on_the_results": {"notes": ["The free electrons' plasma energy is 6.55 eV (6.4 across c and 6.8 along c). With the transitions between bands, the lowest plasmon lies at 10.25 eV, where the mean ε₁ rises through zero and ε₂, with the free electrons' part, is 1.1.", "Up to 8 eV, the mean ε₂ of the transitions between bands has a local peak of 3.3 at 5.5 eV. It is already over 1 at 0.3 eV, the lowest energy that is looked at, so no onset is given. A clear window, in which it stays under 1 just above the plasmon, is looked for only where the plasmon lies under 5 eV.", "At 633 nm, by axis, ε is −14 + 17i across c and −32 + 15i along c. Depending on the polarisation, it reflects 70% across c and 87% along c, a contrast of 16 points by the unrounded values.", "Between 0.5 and 5 eV, a small sphere of it in water absorbs with its most prominent peak at 4.72 eV, where its cross-section for each volume is 194 μm² per μm³ and ε is −3.2 + 2.2i for the polarisation that absorbs most. The sphere's plasmon needs ε₁ near −3.5 and a small ε₂.", "The remaining notes are on the crystal's structure and ground state.", "The crystal lies 69 meV per atom above another structure of this formula, one from Alexandria in space group F-43m."]}, "run_times": {"this_property": ["r²SCAN single point with independent-particle optics (9 atoms, 432 k-points, 119 bands, k·p interpolation between the k-points): 2.3 min on 4 vCPUs (Intel Xeon)."]}}